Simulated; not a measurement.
{"formula": "K2ReBrCl6", "space_group": "P1", "property": "band gap", "method": {"name": "HSE06, without phonons or spin–orbit coupling", "program": "dft", "known_error": "In our one test on a magnet of a 4d or 5d metal HSE06's gap was about 2 eV wider than the measured one, and in 44 magnetic insulators of 3d metals it missed by 0.7 eV on average."}, "notes": ["Whether the gap is direct is judged in the zone of the magnetic cell, which is twice as large as the crystal's primitive cell and folds its bands.", "Spin–orbit coupling, which is left out, may change this gap.", "The remaining notes are on the crystal's structure and ground state.", "The magnetic orders were compared without spin–orbit coupling, which is strong on Re, and can change which is lowest.", "r²SCAN+rVV10 can choose the wrong magnetic order, or give one to a crystal that really has none."], "caution": "The crystal's structure or ground state is in some doubt; see the notes after the results.", "structure": {"cell": {"a": 6.553, "b": 7.074, "c": 8.789, "alpha": 68.72, "beta": 66.81, "gamma": 62.17}, "sites": [["K", "1a", 0, 0, 0], ["K", "1a", 0.4993, 0.5883, 0.3856], ["Re", "1a", 0.3834, 0.3828, 0.8895], ["Br", "1a", 0.9663, 0.6863, 0.3637], ["Cl", "1a", 0.011, 0.5131, 0.0716], ["Cl", "1a", 0.2127, 0.334, 0.7248], ["Cl", "1a", 0.3371, 0.7379, 0.7218], ["Cl", "1a", 0.4393, 0.0233, 0.0611], ["Cl", "1a", 0.555, 0.4392, 0.0483], ["Cl", "1a", 0.7508, 0.241, 0.6991]], "relaxed_in": "r²SCAN+rVV10", "starting_structure": "a calculated one from the Alexandria database"}, "values": {"band_gap_eV": 0.92, "gap_type": "indirect", "least_direct_gap_eV": 1.03, "band_gap_with_spin_orbit_eV": null}, "ground_state": {"method": "r²SCAN+rVV10", "program": "dft", "energy_above_hull_meV_per_atom": 128, "band_gap_eV": 0.36, "band_gap_with_spin_orbit_eV": 0.33, "magnetic_order": "antiferromagnetic"}, "notes_on_the_results": {"notes": ["HSE06 with spin–orbit coupling isn't set up here for magnets. The change that the coupling makes in r²SCAN+rVV10 would leave a gap of 0.89 eV, but what it does to this partly filled shell there needn't hold in HSE06.", "The remaining notes are on the crystal's structure and ground state.", "The crystal's relaxation moved far from the starting structure.", "Started from a learned potential's guess instead, DFT relaxes the crystal into another form, with space group P1 and 29.68 Å³ per atom, which is 3 meV per atom lower."]}, "run_times": {"this_property": ["HSE06 single point with band energies, 2 runs (20 atoms, 18 k-points, bands at 8 k-points, spin-polarised): 64 s to 2.2 min each on 32 vCPUs.", "PBEsol+U single point, 6 runs (20 atoms, 6 k-points, spin-polarised): 8 to 10 s each on 4 vCPUs (AMD EPYC), summing to 55 s.", "PBEsol+U search for the lowest filling of the orbitals (20 atoms, 6 k-points, spin-polarised, light settings): 11 s on 4 vCPUs (AMD EPYC).", "Together these used 1.8 vCPU-hours."]}}